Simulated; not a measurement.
{"material": "Ti(0001) on TiB(210) (FeB structure)", "family": "metal films on borides", "design": {"metal": "Ti(0001)", "substrate": "TiB(210)"}, "interface": "Ti(0001) on TiB(210) (FeB structure)", "metal_structure": "hcp", "model": "A clean film on a clean face, at 0 K. It is strained to a common cell with at least six of its atoms to a layer, and never to a smaller one or a multiple of that, even where the two lattices match, so it usually meets the face at many different sites. The work of adhesion is the work to part them, or twice the metal's surface energy if that is less. The contact angle follows from it by the Young–Dupré equation.", "method": "r²SCAN+rVV10 with PAW at 450 eV, in the DFT code. The learned potential PET-MAD searched for the face's reconstruction and the film's placing, and DFT relaxed the lowest that it found, with the ceramic's lower half held and the film's outer layers rigid. There is no dipole correction. Each material's crystal and surface energy, and an insulator's band edges, were calculated once beforehand, and aren't among this design's timed runs.", "check_against_measurements": {"summary": "The work of adhesion was compared with published wetting, mostly read at second hand (Samsonov 1973, Passerone 2006 and 2007, and others). Nearly all is of liquid drops, whose works were divided by 0.78, the median ratio of the liquids' measured tensions to the calculated surface energies. On 18 pairs, changes were 1.21 J/m² off, against 1.36 for predicting none. All 18 were calculated to wet fully, though 13 were measured at over 90°, perhaps on oxidised faces. Each value is then twice the metal's surface energy, whatever the substrate. With one disputed pair, Cu on TiB₂, the method is no better than predicting no change. The height is unchecked. Those pairs are all on TiB₂, ZrB₂ and HfB₂, so the other borides are unchecked, as are films of Sb, Bi and compounds.", "properties": {"work of adhesion": {"bar": "missed, with an error in a change of 1.21 J/m² where at most 0.45 was allowed, and 55% of signs right where 80% were needed", "least_change_taken_as_resolved": "1.3 J/m²"}}}, "warnings": ["To fit the cell, the film is strained by over 7% in one direction, far more than a thick film would hold. The work to part is that strained film's, while the metal's surface energy, which sets the contact angle and caps the work of adhesion, is the unstrained one."], "work_of_adhesion_J_per_m2": 4.49, "work_to_part_J_per_m2": 4.49, "work_to_part_before_sides_relax_J_per_m2": 4.95, "work_to_part_by_PET_MAD_J_per_m2": 4.18, "given_back_as_sides_relax_J_per_m2": {"film": 0.31, "ceramic": 0.14}, "contact_angle_degrees": 30, "metal_surface_energy_J_per_m2": 2.4, "ceramic_surface_energy_mean_of_both_faces_J_per_m2": 3.15, "first_layer_above_highest_ceramic_atom_angstrom": 1.77, "first_layer_to_nearest_ceramic_atom": {"Ti–B": {"least_angstrom": 2.22, "mean_angstrom": 2.45, "film_atoms": 16, "film_atoms_near_the_least": 13, "near_means_within_angstrom": 0.35}, "Ti–Ti": {"least_angstrom": 2.51, "mean_angstrom": 2.76, "film_atoms": 16, "film_atoms_near_the_least": 12, "near_means_within_angstrom": 0.35}}, "in_the_top_angstrom_of_a_cell_of_the_bare_face": "4 B and 4 Ti", "area_angstrom2": 117.6, "film_principal_strains": [0.0707, -0.0758], "angle_as_laid_between_film_shortest_in_plane_bond_and_face_shortest_repeat_degrees": 20.7, "k_mesh": [3, 2, 1], "crystals": ["TiB is indexed in Pnma, with a = 6.091 Å, b = 3.044 Å, c = 4.550 Å, as DFT relaxed it. It started from the Crystallography Open Database's entry 9008946, which PET-MAD relaxed first."], "structure_relaxed_by_PET_MAD": {"cell_angstrom": [[-8.612, 4.55, 0.0], [-8.612, -9.1, 0.0], [0.0, 0.0, 27.078]], "elements": ["B", "B", "B", "B", "B", "B", "Ti", "Ti", "Ti", "Ti", "Ti", "Ti", "Ti", "Ti", "Ti", "Ti", "Ti", "Ti", "B", "B", "B", "B", "B", "B", "B", "B", "B", "B", "B", "B", "Ti", "Ti", "Ti", "Ti", "Ti", "Ti", "Ti", "Ti", "Ti", "Ti", "Ti", "Ti", "B", "B", "B", "B", "B", "B", "B", "B", "B", "B", "B", "B", "Ti", "Ti", "Ti", "Ti", "Ti", "Ti", "Ti", "Ti", "Ti", "Ti", "Ti", "Ti", "B", "B", "B", "B", "B", "B", "B", "B", "B", "B", "B", "B", "Ti", "Ti", "Ti", "Ti", "Ti", "Ti", "Ti", "Ti", "Ti", "Ti", "Ti", "Ti", "B", "B", "B", "B", "B", "B", "Ti", "Ti", "Ti", "Ti", "Ti", "Ti", "Ti", "Ti", "Ti", "Ti", "Ti", "Ti", "Ti", "Ti", "Ti", "Ti", "Ti", "Ti", "Ti", "Ti", "Ti", "Ti", "Ti", "Ti", "Ti", "Ti", "Ti", "Ti", "Ti", "Ti", "Ti", "Ti", "Ti", "Ti", "Ti", "Ti", "Ti", "Ti", "Ti", "Ti", "Ti", "Ti", "Ti", "Ti", "Ti", "Ti", "Ti", "Ti", "Ti", "Ti", "Ti", "Ti", "Ti", "Ti", "Ti", "Ti", "Ti", "Ti", "Ti", "Ti", "Ti", "Ti", "Ti", "Ti"], "positions_angstrom": [[-11.131, -2.766, 5.5], [-11.131, -7.316, 5.5], [-11.131, 1.784, 5.5], [-15.437, -4.058, 5.5], [-6.825, 0.492, 5.5], [-6.825, -4.058, 5.5], [-13.141, -3.98, 5.612], [-4.529, 0.57, 5.612], [-4.529, -3.98, 5.612], [-8.835, -2.845, 5.612], [-8.835, -7.394, 5.612], [-8.835, 1.705, 5.612], [-10.568, -0.565, 6.034], [-10.568, -5.115, 6.034], [-1.956, -0.565, 6.034], [-6.262, -6.26, 6.034], [-6.262, 2.84, 6.034], [-6.262, -1.71, 6.034], [-12.479, -1.845, 6.2], [-12.479, -6.395, 6.2], [-3.867, -1.845, 6.2], [-8.173, -4.98, 6.2], [-8.173, 4.12, 6.2], [-8.173, -0.43, 6.2], [-13.329, -2.724, 7.527], [-4.717, 1.826, 7.527], [-4.717, -2.724, 7.527], [-9.023, -4.101, 7.527], [-9.023, -8.651, 7.527], [-9.023, 0.449, 7.527], [-15.293, -3.989, 7.739], [-6.681, 0.561, 7.739], [-6.681, -3.989, 7.739], [-10.987, -2.836, 7.739], [-10.987, -7.386, 7.739], [-10.987, 1.714, 7.739], [-12.69, -0.557, 8.168], [-12.69, -5.107, 8.168], [-4.078, -0.557, 8.168], [-8.384, -6.268, 8.168], [-8.384, 2.832, 8.168], [-8.384, -1.718, 8.168], [-10.354, -0.454, 8.35], [-10.354, -5.004, 8.35], [-1.742, -0.454, 8.35], [-6.048, -6.37, 8.35], [-6.048, 2.729, 8.35], [-6.048, -1.82, 8.35], [-15.476, -2.726, 9.7], [-6.856, 1.817, 9.691], [-6.859, -2.729, 9.699], [-11.179, -4.089, 9.688], [-2.537, 0.447, 9.698], [-11.161, 0.452, 9.721], [-8.837, -3.978, 9.885], [-8.827, -8.533, 9.892], [-8.816, 0.547, 9.892], [-13.145, -2.829, 9.887], [-4.51, 1.705, 9.869], [-4.51, -2.823, 9.888], [-6.228, -5.103, 10.32], [-14.849, -5.119, 10.318], [-6.204, -0.558, 10.302], [-10.527, -1.709, 10.367], [-10.537, -6.256, 10.307], [-1.894, -1.724, 10.359], [-12.498, -0.437, 10.536], [-12.528, -5.006, 10.484], [-3.839, -0.471, 10.519], [-8.19, -6.361, 10.507], [-8.186, 2.719, 10.515], [-8.185, -1.833, 10.537], [-13.363, -4.122, 11.857], [-4.636, 0.445, 11.836], [-4.725, -4.058, 11.863], [-9.025, -2.763, 12.018], [-9.023, -7.219, 11.868], [-8.971, 1.804, 11.878], [-11.06, -3.993, 11.964], [-2.334, 0.608, 12.066], [-10.955, 0.5, 12.115], [-15.308, -2.853, 12.068], [-6.644, 1.695, 12.007], [-6.633, -2.767, 12.007], [-8.355, -5.076, 12.376], [-8.391, 4.014, 12.419], [-8.325, -0.527, 12.388], [-12.784, -1.728, 12.409], [-12.707, -6.299, 12.373], [-3.972, -1.743, 12.493], [-10.39, -1.826, 12.704], [-10.352, -6.224, 12.624], [-1.651, -1.851, 12.745], [-6.089, -4.952, 12.645], [-14.661, -5.091, 12.682], [-5.92, -0.463, 12.559], [-15.191, 3.638, 14.644], [-11.06, 1.44, 14.766], [-9.379, -1.115, 14.692], [-13.563, 0.81, 14.258], [-11.921, -1.549, 14.804], [-18.899, 0.522, 14.496], [-16.254, 1.047, 14.533], [-14.813, -1.663, 14.599], [-13.203, -4.089, 14.248], [-17.524, -2.48, 14.262], [-15.924, -4.532, 14.817], [-23.1, -2.189, 14.611], [-20.1, -2.005, 14.724], [-18.782, -5.033, 14.659], [-8.598, 1.706, 14.264], [-12.877, 4.82, 14.234], [-8.212, 0.246, 16.887], [-12.634, 2.746, 16.53], [-10.861, -0.178, 16.996], [-15.167, 2.117, 16.982], [-13.562, -0.312, 16.85], [-11.908, -3.127, 16.871], [-17.854, 1.872, 16.869], [-16.266, -0.712, 16.848], [-14.592, -3.18, 16.902], [-18.882, -0.921, 16.944], [-17.406, -3.455, 16.932], [-15.796, -6.107, 17.018], [-21.729, -1.172, 16.862], [-20.068, -3.805, 16.925], [-9.849, 2.73, 16.961], [-14.115, 5.131, 16.868], [-15.343, 3.718, 19.265], [-11.037, 1.443, 19.265], [-9.422, -1.116, 19.265], [-13.729, 1.158, 19.265], [-12.114, -1.401, 19.265], [-19.111, 0.59, 19.265], [-16.42, 0.874, 19.265], [-14.805, -1.685, 19.265], [-13.19, -4.244, 19.265], [-17.496, -1.97, 19.265], [-15.882, -4.529, 19.265], [-22.879, -2.538, 19.265], [-20.188, -2.254, 19.265], [-18.573, -4.813, 19.265], [-8.346, 1.727, 19.265], [-12.652, 4.002, 19.265], [-8.166, -0.074, 21.578], [-12.473, 2.201, 21.578], [-10.858, -0.358, 21.578], [-15.164, 1.917, 21.578], [-13.549, -0.642, 21.578], [-11.934, -3.202, 21.578], [-17.855, 1.632, 21.578], [-16.24, -0.927, 21.578], [-14.626, -3.486, 21.578], [-18.932, -1.211, 21.578], [-17.317, -3.77, 21.578], [-15.702, -6.33, 21.578], [-21.623, -1.496, 21.578], [-20.008, -4.055, 21.578], [-9.781, 2.486, 21.578], [-14.087, 4.76, 21.578]]}, "structure_relaxed_by_DFT": {"cell_angstrom": [[-8.612, 4.55, 0.0], [-8.612, -9.1, 0.0], [0.0, 0.0, 27.078]], "elements": ["B", "B", "B", "B", "B", "B", "Ti", "Ti", "Ti", "Ti", "Ti", "Ti", "Ti", "Ti", "Ti", "Ti", "Ti", "Ti", "B", "B", "B", "B", "B", "B", "B", "B", "B", "B", "B", "B", "Ti", "Ti", "Ti", "Ti", "Ti", "Ti", "Ti", "Ti", "Ti", "Ti", "Ti", "Ti", "B", "B", "B", "B", "B", "B", "B", "B", "B", "B", "B", "B", "Ti", "Ti", "Ti", "Ti", "Ti", "Ti", "Ti", "Ti", "Ti", "Ti", "Ti", "Ti", "B", "B", "B", "B", "B", "B", "B", "B", "B", "B", "B", "B", "Ti", "Ti", "Ti", "Ti", "Ti", "Ti", "Ti", "Ti", "Ti", "Ti", "Ti", "Ti", "B", "B", "B", "B", "B", "B", "Ti", "Ti", "Ti", "Ti", "Ti", "Ti", "Ti", "Ti", "Ti", "Ti", "Ti", "Ti", "Ti", "Ti", "Ti", "Ti", "Ti", "Ti", "Ti", "Ti", "Ti", "Ti", "Ti", "Ti", "Ti", "Ti", "Ti", "Ti", "Ti", "Ti", "Ti", "Ti", "Ti", "Ti", "Ti", "Ti", "Ti", "Ti", "Ti", "Ti", "Ti", "Ti", "Ti", "Ti", "Ti", "Ti", "Ti", "Ti", "Ti", "Ti", "Ti", "Ti", "Ti", "Ti", "Ti", "Ti", "Ti", "Ti", "Ti", "Ti", "Ti", "Ti", "Ti", "Ti"], "positions_angstrom": [[-11.131, -2.766, 5.5], [-11.131, -7.316, 5.5], [-11.131, 1.784, 5.5], [-15.437, -4.058, 5.5], [-6.825, 0.492, 5.5], [-6.825, -4.058, 5.5], [-13.141, -3.98, 5.612], [-4.529, 0.57, 5.612], [-4.529, -3.98, 5.612], [-8.835, -2.845, 5.612], [-8.835, -7.394, 5.612], [-8.835, 1.705, 5.612], [-10.568, -0.565, 6.034], [-10.568, -5.115, 6.034], [-1.956, -0.565, 6.034], [-6.262, -6.26, 6.034], [-6.262, 2.84, 6.034], [-6.262, -1.71, 6.034], [-12.479, -1.845, 6.2], [-12.479, -6.395, 6.2], [-3.867, -1.845, 6.2], [-8.173, -4.98, 6.2], [-8.173, 4.12, 6.2], [-8.173, -0.43, 6.2], [-13.329, -2.724, 7.527], [-4.717, 1.826, 7.527], [-4.717, -2.724, 7.527], [-9.023, -4.101, 7.527], [-9.023, -8.651, 7.527], [-9.023, 0.449, 7.527], [-15.293, -3.989, 7.739], [-6.681, 0.561, 7.739], [-6.681, -3.989, 7.739], [-10.987, -2.836, 7.739], [-10.987, -7.386, 7.739], [-10.987, 1.714, 7.739], [-12.69, -0.557, 8.168], [-12.69, -5.107, 8.168], [-4.078, -0.557, 8.168], [-8.384, -6.268, 8.168], [-8.384, 2.832, 8.168], [-8.384, -1.718, 8.168], [-10.354, -0.454, 8.35], [-10.354, -5.004, 8.35], [-1.742, -0.454, 8.35], [-6.048, -6.37, 8.35], [-6.048, 2.729, 8.35], [-6.048, -1.82, 8.35], [-15.483, -2.724, 9.694], [-6.863, 1.822, 9.686], [-6.871, -2.722, 9.689], [-11.184, -4.086, 9.692], [-2.548, 0.444, 9.691], [-11.169, 0.454, 9.717], [-8.85, -3.974, 9.88], [-8.843, -8.534, 9.883], [-8.842, 0.553, 9.893], [-13.163, -2.826, 9.891], [-4.522, 1.705, 9.862], [-4.527, -2.821, 9.882], [-6.244, -5.091, 10.326], [-14.859, -5.109, 10.336], [-6.218, -0.549, 10.311], [-10.539, -1.716, 10.39], [-10.55, -6.255, 10.324], [-1.912, -1.727, 10.368], [-12.51, -0.428, 10.53], [-12.53, -4.996, 10.488], [-3.854, -0.47, 10.506], [-8.199, -6.364, 10.498], [-8.191, 2.716, 10.506], [-8.195, -1.821, 10.526], [-13.364, -4.118, 11.857], [-4.655, 0.448, 11.82], [-4.743, -4.053, 11.859], [-9.024, -2.77, 12.071], [-9.035, -7.23, 11.857], [-8.98, 1.818, 11.876], [-11.061, -4.0, 11.976], [-2.347, 0.593, 12.05], [-10.966, 0.508, 12.099], [-15.316, -2.845, 12.059], [-6.66, 1.705, 12.004], [-6.651, -2.778, 11.977], [-8.368, -5.094, 12.357], [-8.396, 4.022, 12.396], [-8.336, -0.524, 12.387], [-12.793, -1.726, 12.398], [-12.722, -6.304, 12.364], [-3.994, -1.739, 12.479], [-10.415, -1.821, 12.706], [-10.372, -6.237, 12.607], [-1.658, -1.843, 12.741], [-6.104, -4.949, 12.624], [-14.666, -5.086, 12.674], [-5.95, -0.46, 12.548], [-15.194, 3.643, 14.63], [-11.07, 1.441, 14.707], [-9.408, -1.088, 14.669], [-13.622, 0.83, 14.253], [-11.962, -1.538, 14.758], [-18.927, 0.54, 14.511], [-16.333, 1.117, 14.427], [-14.834, -1.684, 14.575], [-13.231, -4.056, 14.236], [-17.56, -2.462, 14.237], [-15.943, -4.484, 14.785], [-23.12, -2.168, 14.583], [-20.131, -1.997, 14.722], [-18.769, -5.011, 14.674], [-8.592, 1.745, 14.259], [-12.905, 4.876, 14.162], [-8.234, 0.272, 16.827], [-12.631, 2.787, 16.502], [-10.892, -0.213, 16.916], [-15.168, 2.103, 16.894], [-13.598, -0.324, 16.802], [-11.924, -3.134, 16.814], [-17.872, 1.863, 16.813], [-16.295, -0.675, 16.761], [-14.598, -3.164, 16.837], [-18.901, -0.902, 16.917], [-17.433, -3.424, 16.866], [-15.834, -6.159, 16.917], [-21.772, -1.116, 16.807], [-20.082, -3.786, 16.881], [-9.871, 2.723, 16.93], [-14.109, 5.154, 16.811], [-15.353, 3.695, 19.196], [-11.046, 1.42, 19.196], [-9.432, -1.139, 19.196], [-13.738, 1.136, 19.196], [-12.123, -1.424, 19.196], [-19.12, 0.567, 19.196], [-16.429, 0.851, 19.196], [-14.814, -1.708, 19.196], [-13.2, -4.267, 19.196], [-17.506, -1.992, 19.196], [-15.891, -4.552, 19.196], [-22.888, -2.561, 19.196], [-20.197, -2.277, 19.196], [-18.582, -4.836, 19.196], [-8.355, 1.704, 19.196], [-12.661, 3.98, 19.196], [-8.176, -0.096, 21.51], [-12.482, 2.178, 21.51], [-10.867, -0.381, 21.51], [-15.173, 1.894, 21.51], [-13.558, -0.665, 21.51], [-11.944, -3.224, 21.51], [-17.864, 1.61, 21.51], [-16.25, -0.95, 21.51], [-14.635, -3.509, 21.51], [-18.941, -1.234, 21.51], [-17.326, -3.793, 21.51], [-15.711, -6.353, 21.51], [-21.632, -1.518, 21.51], [-20.018, -4.078, 21.51], [-9.79, 2.463, 21.51], [-14.097, 4.738, 21.51]]}, "run_times": ["search of a film's placings with PET-MAD (160 atoms): 87 s on 16 vCPUs (Intel Xeon).", "r²SCAN+rVV10 relaxation of a slab, 5 runs (64 to 160 atoms): 43 to 644 s each on 16 vCPUs (AMD EPYC, Intel Xeon)."]}